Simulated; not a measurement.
{"formula": "Li2NpBr6", "space_group": "P-31c", "property": "band gap", "method": {"name": "HSE06, without phonons or spin–orbit coupling", "program": "dft", "known_error": "We have no test on such magnets, and in our tests on four magnetic dioxides of actinides HSE06 missed the measured gap by 0.3 eV on average."}, "notes": ["Whether the gap is direct is judged in the zone of the magnetic cell, which is twice as large as the crystal's primitive cell and folds its bands.", "Spin–orbit coupling, which is left out, splits a partly filled f shell, and may change this gap markedly.", "The remaining notes are on the crystal's structure and ground state.", "A partly filled 5f shell has several states in r²SCAN, and a calculation can end in one that is up to 0.1 eV per atom above the lowest, with another gap and another ranking of the magnetic orders.", "The ground state's moments on neptunium are the spins alone, without the orbital moments that spin–orbit coupling brings. The real moments on neptunium, and their order, may be quite different, or they may vanish.", "r²SCAN puts the filled 5f levels of neptunium too high and the empty ones too low, so the real gap may be much wider than r²SCAN's, as it was by 1.5 to 2 eV in our tests of three dioxides.", "r²SCAN+rVV10 can choose the wrong magnetic order, or give one to a crystal that really has none."], "structure": {"cell": {"a": 6.819, "c": 12.576}, "sites": [["Li", "2a", 0, 0, 0.25], ["Li", "2c", "1/3", "2/3", 0.25], ["Np", "2d", "2/3", "1/3", 0.25], ["Br", "12i", -0.0026, 0.3305, 0.627]], "relaxed_in": "r²SCAN+rVV10", "starting_structure": "a guess, made by putting other elements into another crystal's structure, and relaxing or resizing it with learned potentials"}, "values": {"band_gap_eV": 3.16, "gap_type": "indirect", "least_direct_gap_eV": 3.21, "band_gap_with_spin_orbit_eV": null}, "ground_state": {"method": "r²SCAN+rVV10", "program": "dft", "energy_above_hull_meV_per_atom": 0, "band_gap_eV": 1.72, "band_gap_with_spin_orbit_eV": 1.5, "magnetic_order": "antiferromagnetic"}, "notes_on_the_results": {"notes": ["HSE06 with spin–orbit coupling isn't set up here for magnets. The change that the coupling makes in r²SCAN+rVV10 would leave a gap of 2.95 eV, but what it does to this partly filled shell there needn't hold in HSE06."]}, "run_times": {"this_property": ["HSE06 single point with band energies, 2 runs (36 atoms, 9 k-points, bands at 5 k-points, spin-polarised): 8.8 to 9.2 min each on 32 vCPUs (Intel Xeon).", "PBEsol+U single point, 2 runs (36 atoms, 9 k-points, spin-polarised): 83 to 88 s each on 4 vCPUs (Intel Xeon).", "PBEsol+U single point (36 atoms, 9 k-points, spin-polarised): 2.0 min on 16 vCPUs (Intel Xeon).", "PBEsol+U search for the lowest filling of the orbitals (36 atoms, 9 k-points, spin-polarised, light settings): 9.2 min on 16 vCPUs (Intel Xeon).", "Together these used 13 vCPU-hours."]}}